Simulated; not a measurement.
{"formula": "Rb4ScPu3S8", "space_group": "R-3m", "property": "magnetic ordering temperature, exchange couplings and magnons", "method": {"name": "r²SCAN+rVV10 fit to collinear orders' energies, with a classical Monte Carlo", "program": "The DFT code and UppASD 6.0.2", "known_error": "Our tests had too few crystals with such spins to give its error."}, "notes": ["These values belong to the calculated collinear order, which may well not be the real one, and another order would have others.", "The couplings are from the energies of collinear orders, with the relaxed crystal held. 11 runs were made, in cells of up to 32 atoms. The k-meshes have 24 to 64 points.", "The Curie–Weiss temperature is much rougher than an ordering temperature, and can have the wrong sign where couplings compete.", "With the same couplings, quantum spins S would have mean-field and Curie–Weiss temperatures (S + 1)/S times as large as these classical ones.", "The remaining notes are on the crystal's structure and ground state.", "A partly filled 5f shell has several states in r²SCAN, and a calculation can end in one that is up to 0.1 eV per atom above the lowest, with another gap and another ranking of the magnetic orders.", "r²SCAN puts the filled 5f levels of plutonium too high and the empty ones too low, so the real gap may be much wider than r²SCAN's.", "With spin–orbit coupling a gap in r²SCAN+rVV10 is usually too narrow, so it needn't be nearer the real one than the gap without.", "r²SCAN+rVV10 can choose the wrong magnetic order, or give one to a crystal that really has none."], "caution": "Some of these results are doubtful; see the notes after them.", "values": {"curie_temperature_K": null}, "structure": {"cell": {"a": 8.153, "c": 22.72}, "sites": [["Rb", "3a", 0, 0, 0], ["Rb", "9e", 0.5, 0, 0], ["Sc", "3b", 0, 0, 0.5], ["Pu", "9d", 0.5, 0, 0.5], ["S", "6c", 0, 0, 0.2328], ["S", "18h", 0.1588, 0.8412, 0.5634]], "relaxed_in": "r²SCAN+rVV10", "starting_structure": "a calculated one from the Alexandria database"}, "ground_state": {"method": "r²SCAN+rVV10", "program": "dft", "energy_above_hull_meV_per_atom": 7, "magnetic_order": "ferromagnetic", "kind_of_order_is_decided_in_this_method": false}, "notes_on_the_results": {"notes": ["Because of the f moments of Pu, none of the figures below is given as a value.", "They are fitted to E = −Σ J e·e over pairs of unit vectors, so a positive J favours parallel spins. There are 5 couplings, out to 8.2 Å, which take in those of longer bonds. Of the couplings, 3 are too small to tell from none, and taken as none. The fit misses the energies by 0.32 meV per spin, where those energies span 27 meV per spin. So large a misfit could hide weak couplings that matter, so the results are rough. The spins are Pu 5.0 μB, by the orders' net moments. Spin–orbit coupling is left out, and the functional describes the f moments of Pu badly, so what follows may be far from the truth.", "The chief couplings in meV, each with the first atom's number of such neighbours: Pu–Pu +9.3 (4 at 4.08 Å), +0.5 (4 at 8.15 Å).", "All of one atom's couplings add up to: Pu +39.5 meV.", "In the model this order is stable against every small turn, so no spiral, canting or other order lies lower.", "In a classical Monte Carlo (UppASD) it orders at 64 K, against 153 K in mean field. In one direction its order has next to no stiffness, since its layers or chains are hardly coupled or since couplings cancel, and a lone layer or chain of such spins never quite orders. So the Monte Carlo's figure is only an estimate: the temperature at which the order spreads across the finite sample that was simulated, or across one of its layers. Whether and where the real crystal orders would depend on its anisotropy and on quantum fluctuations, which are left out. The Curie–Weiss temperature is +153 K for these classical spins.", "Magnons, by UppASD's linear spin-wave theory without anisotropy: their band is 24 meV wide, and some spins twist almost freely, at least in one direction, so no stiffness is given for the long waves.", "The remaining notes are on the crystal's structure and ground state.", "The ground state's moments on plutonium are the spins alone, without the orbital moments that spin–orbit coupling brings. The real moments on plutonium, and their order, may be quite different, or they may vanish.", "The magnetic order is undecided, since the lowest states are too close to rank with confidence."]}, "run_times": {"this_property": ["r²SCAN+rVV10 single point, 11 runs (spin-polarised): from 30 s (16 atoms, 4×4×4 k-mesh) to 11 min (32 atoms, 24 k-points) on 16 vCPUs (Intel Xeon), summing to 45 min.", "UppASD, classical Heisenberg Monte Carlo temperature scan with the model's ground state and spin waves (3 spins and 12 couplings per cell, supercells of some thousands of spins): 27 s on 16 vCPUs (Intel Xeon).", "Together these used 12 vCPU-hours."]}}